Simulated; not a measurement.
{"formula": "Al2SiO4(OH)2", "space_group": "Pnma", "property": "the elastic constants, and the bulk, shear and Young's moduli", "method": {"name": "small strains, starting from the crystal as relaxed in PBE+D3", "program": "our DFT code", "run_in": "PBE+D3", "as_run": ["Our DFT code strained the relaxed crystal, in PBE+D3."], "in_general": "The cell is strained slightly along each independent direction, its atoms are relaxed, and the elastic constants are read from the stresses, in the ground state's own method and magnetic order. The moduli are Hill's means for a dense polycrystal at 0 K. They say how a perfect crystal gives at first, and nothing of when it yields or breaks. Our DFT code, VASP or ABINIT gives the forces and stresses, and our own scripts fit the constants to them. Outside our DFT code they also relax the atoms, and they correct VASP's stress for its cutoff.", "caveats": ["The real crystal has each H in one of two places at random. This is an ordered model of it."]}, "notes": ["Our DFT code strained the relaxed crystal, in PBE+D3."], "caution": "Some of these results are doubtful; see the notes after them.", "values": {"bulk_modulus_in_GPa": null, "shear_modulus_in_GPa": null, "Young's_modulus_in_GPa": null}, "structure": {"cell": {"a": 9.001, "b": 8.565, "c": 4.678}, "sites": [["Al", "8d", 0.1301, 0.0804, 0.0957], ["H", "8d", 0.222, 0.1365, 0.5554], ["Si", "4c", 0.4394, 0.25, 0.8984], ["O", "4c", 0.0295, 0.25, 0.2938], ["O", "4c", 0.2541, 0.25, 0.9285], ["O", "8d", 0.0071, 0.5944, 0.2137], ["O", "8d", 0.2478, 0.5636, 0.9076]], "relaxed_in": "PBE+D3", "starting_structure": "a calculated one from the Open Quantum Materials Database"}, "notes_on_the_results": {"notes": ["Stiffness: a strain of about 1% moves atoms by up to 0.75 Å, too far for the stresses to be taken as linear in it, so there are no reliable elastic constants. The crystal is very soft along that motion, or unstable. Atoms of the site H move furthest, one of them roughly along [110], under the strain ε₁ = −1%, ε₄ = −1.5% (x along a and y in the plane of a and b).", "A linear fit to the stresses all the same gives, in GPa, C₁₁ = 255, C₁₂ = 18.1, C₁₃ = 216, C₂₂ = 271, C₂₃ = 126, C₃₃ = 141, C₄₄ = 92.9, C₅₅ = 117, C₆₆ = 81.1 (atoms relaxed under strains of about 1%, x along a and y in the plane of a and b). By those the crystal would be mechanically unstable. These numbers may be far off, and don't count as results."]}, "run_times": {"this_calculation": ["Our DFT code, PBE+D3 relaxation in a fixed cell for the elastic constants, 6 runs (44 atoms, 54 k-points): from 11 s (6 steps) to 27 s (13 steps) on 16 vCPUs (AMD EPYC), summing to 1.7 min."]}}